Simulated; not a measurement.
{"formula": "CsCeMnSe3", "space_group": "Cmcm", "property": "refractive index and optical absorption", "method": {"name": "r²SCAN+rVV10 by independent particles, moved to HSE06's gap, without excitons, local fields, phonons or spin–orbit coupling", "program": "dft", "known_error": "We have no test on magnets, and in our tests on 54 other crystals with direct gaps over 1.2 eV, it missed the refractive index measured below the gap by 3% on average."}, "notes": ["Spin–orbit coupling, which is left out, splits a partly filled f shell, and may change the gap and this spectrum markedly.", "The onsets share the error of HSE06's gap. In our tests on 44 magnetic insulators of 3d metals, HSE06 missed the measured gap, mostly an edge of absorption, by 0.7 eV on average, and was usually too wide.", "The remaining notes are on the crystal's structure and ground state.", "r²SCAN leaves the 4f electron of trivalent Ce at the Fermi level, which can make an insulator a metal. A partly filled 4f shell has several states in r²SCAN, and a calculation can end in one that is up to 0.1 eV per atom above the lowest.", "r²SCAN+rVV10 can choose the wrong magnetic order, or give one to a crystal that really has none."], "caution": "Some of these results are doubtful; see the notes after them.", "structure": {"cell": {"a": 4.327, "b": 15.618, "c": 11.451}, "sites": [["Cs", "4c", 0, 0.2604, 0.25], ["Ce", "4a", 0, 0, 0], ["Mn", "4c", 0, 0.5396, 0.25], ["Se", "4c", 0, 0.9478, 0.25], ["Se", "8f", 0, 0.3778, 0.5639]], "relaxed_in": "r²SCAN+rVV10", "starting_structure": "a calculated one from the Open Quantum Materials Database"}, "values": {"refractive_index_at_long_wavelengths": 2.09, "electronic_permittivity": 4.37, "refractive_index_at_589_nm": 2.16, "refractive_index_at_589_nm_by_polarisation": {"along a": 2.21, "along b": 2.06, "along c": 2.22}, "birefringence_at_long_wavelengths": 0.133, "birefringence_at_589_nm": 0.16, "abbe_number": 20, "onset_of_direct_absorption_at_1_per_μm_eV": 3.0, "onset_above_band_gap_eV": 0.04, "onset_of_direct_absorption_at_10_per_μm_eV": 4.68, "direct_absorption_at_589_nm_per_μm": 0, "efficiency_of_an_ideal_solar_cell_0.5_μm_thick_by_direct_absorption_percent": 3.3}, "ground_state": {"method": "r²SCAN+rVV10", "program": "dft", "energy_above_hull_meV_per_atom": 6, "magnetic_order": "antiferromagnetic"}, "notes_on_the_results": {"notes": ["Every transition is moved up by 2.14 eV, which makes the least direct gap 3.00 eV, as in HSE06. The band gap in HSE06 is 2.96 eV, and without phonons nothing is absorbed between the two.", "The transition across r²SCAN+rVV10's least direct gap is forbidden or nearly so: its Kane energy 2|p|²/m is under 0.01 eV. The first transition at that point whose mean Kane energy is 1 eV or more lies 2.79 eV higher.", "Some polarisation reaches 1 per μm at 3.00 eV, but from 4.03 to 4.19 eV none does, and only at 4.40 eV do they all. By axis, it is first reached at 3.00 eV along a, 4.40 eV along b and 3.03 eV along c. In between, the strongest absorption falls back to 0.24 per μm, at 3.24 eV.", "Up to 10 eV, the mean ε₂, smoothed by 0.1 eV, has peaks of 5.7 at 5.8 eV, 4.9 at 7.0 eV and 6.8 at 8.5 eV.", "Sunlight (AM1.5G) offers 2.1 mA/cm² above the band gap of 2.96 eV, of which a film 500 nm thick on a mirror, with no reflection at its front, absorbs 1.3. With only the radiative loss of a perfect absorber with that gap, a film's efficiency would be 3.3%. That is as uncertain as the absorption near the edge.", "The shift exceeds the gap that it corrects, so the strength of the absorption near the edge is uncertain. Where that absorption is strong, the index is uncertain too, even at long wavelengths. In a magnet one shift for all transitions is crude, and those within an ion's own shell, which colour many such crystals, are missing. Its magnetic order, with its orbitals, has less symmetry than the given structure, and so adds to any difference between polarisations. Domains, or warmth, would average that part out. r²SCAN+rVV10 misplaces the f levels of Ce, so the transitions from or to them are unreliable.", "A weaker band lies below the main absorption, and the onset at 1 per μm may be either's.", "The remaining notes are on the crystal's structure and ground state.", "Beside the open 4f shell of trivalent Ce, the gap in r²SCAN+rVV10 usually opens at the 4f levels, and one of this size was typically a third of HSE06's in our tests."]}, "run_times": {"this_property": ["HSE06 single point with band energies (24 atoms, 12 k-points, bands at 6 k-points, spin-polarised): 40 min on 32 vCPUs (Intel Xeon).", "r²SCAN+rVV10 single point with independent-particle optics, 2 runs (24 atoms, 72 k-points, spin-polarised): 17 min (1 k-point for the optics, 107 empty bands) and 3.3 h (202 empty bands, k·p interpolation between the k-points) on 16 vCPUs (Intel Xeon).", "Together these used 78 vCPU-hours."]}}